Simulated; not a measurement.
{"formula": "LiEuLuSe3", "space_group": "C2/m", "property": "Bader charges", "method": {"name": "r²SCAN, with Bader's analysis of the density", "program": "our DFT code", "known_error": "In our tests on over 100 crystals, our DFT code's and VASP's mean charges of an element differed by 0.01 e in the median, and by about 0.3 e at most, in perchlorates, where our DFT code's match a calculation with all the electrons."}, "notes": ["Sites are numbered by element in the order of the structure's list, and are given only where an element's atoms differ by 0.05 e or more.", "A Bader charge is not an oxidation state: in a salt it's usually smaller, and in an alloy it also counts how the atoms share the space.", "Our own script averages the atoms' charges, and gives any maximum of the density on a bond between two like atoms of a non-metal or metalloid to those atoms.", "Electrons between the atoms, as in an electride, count as an atom's unless the density has a maximum there.", "The remaining notes are on the crystal's structure and ground state.", "r²SCAN can make the volume of a compound of divalent Eu 5% too small.", "r²SCAN can choose the wrong magnetic order in a metal."], "caution": "The crystal's structure or ground state is in some doubt; see the notes after the results.", "structure": {"cell": {"a": 17.404, "b": 4.036, "c": 8.51, "beta": 104.11}, "sites": [["Li", "4i", 0.0052, 0, 0.7001], ["Eu", "4i", 0.3651, 0, 0.9337], ["Lu", "4i", 0.334, 0, 0.4132], ["Se", "2a", 0, 0, 0], ["Se", "2d", 0, 0.5, 0.5], ["Se", "4i", 0.1682, 0, 0.3572], ["Se", "4i", 0.176, 0, 0.8165]], "relaxed_in": "r²SCAN", "starting_structure": "a calculated one from the Open Quantum Materials Database"}, "values": {"mean_charges_e": {"Li": 0.89, "Eu": 1.48, "Lu": 1.91, "Se": -1.43}, "charges_of_unlike_sites_e": {"Se1": -1.47, "Se2": -1.54, "Se3": -1.39, "Se4": -1.4}, "mean_basin_volumes_Å3": {"Li": 3.9, "Eu": 20.8, "Lu": 14.5, "Se": 35.2}}, "ground_state": {"method": "r²SCAN", "program": "our DFT code", "energy_above_hull_meV_per_atom": 23, "magnetic_order": "antiferromagnetic", "kind_of_order_is_decided_in_this_method": false}, "notes_on_the_results": {"notes": ["The remaining notes are on the crystal's structure and ground state.", "The magnetic order is undecided, since the lowest states are too close to rank with confidence.", "r²SCAN puts europium's filled 4f states too high, which often closes a gap. In that functional the crystal's electrons nearly fill whole bands, so the real one may well be a semiconductor."]}, "run_times": {"this_property": ["Our DFT code, r²SCAN single point with Bader charges (24 atoms, 144 k-points, spin-polarised): 88 s on 16 vCPUs (Intel Xeon)."]}}